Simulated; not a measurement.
{"formula": "K3NdY2Se6", "space_group": "C2/m", "property": "band gap", "method": {"name": "HSE06, without phonons or spin–orbit coupling", "program": "our DFT code", "known_error": "In our tests on six semiconductors with 4f electrons in the core, HSE06's gap was narrower than the measured one, mostly an edge of absorption, by 0.35 eV on average and by up to 0.6."}, "notes": ["HSE06's band edges were sought on its k-mesh, at points where the ground state's bands lie at or near their edges, and where its own levels pointed to a narrower gap. So a place that symmetry doesn't fix is usually taken from those bands, and is only rough.", "Real 4f levels can lie within the gap, and absorb light below it.", "Coordinates of k are in the reciprocal axes of the conventional cell.", "The remaining notes are on the crystal's structure and ground state.", "Nd is calculated as trivalent, with its 4f electrons held in the core, so their moment and levels are left out. Its PAW file is pslibrary's, regenerated with an added f projector that was set by agreement with VASP."], "values": {"band_gap_eV": 2.72, "gap_type": "indirect", "valence_top_at": "Γ", "conduction_bottom_at": "zone-boundary point k = (0, 1, 0)", "least_direct_gap_eV": 3.2, "least_direct_gap_at": "near k = (0, 0.85, 0)"}, "structure": {"cell": {"a": 7.316, "b": 12.669, "c": 7.945, "beta": 107.89}, "sites": [["K", "2a", 0, 0, 0], ["K", "4g", 0, 0.335, 0], ["Nd", "2d", 0, 0.5, 0.5], ["Y", "4h", 0, 0.1669, 0.5], ["Se", "4i", 0.2289, 0, 0.7097], ["Se", "8j", 0.2407, 0.3295, 0.7103]], "relaxed_in": "r²SCAN+rVV10", "starting_structure": "a calculated one from the Alexandria database"}, "ground_state": {"method": "r²SCAN+rVV10", "program": "our DFT code", "energy_above_hull_meV_per_atom": 3, "band_gap_eV": 2.23, "magnetic_order_without_4f_moments": "none"}, "run_times": {"this_property": ["Our DFT code, HSE06 single point with band energies (12 atoms, 30 k-points, bands at 6 k-points): 3.9 min on 16 vCPUs (Intel Xeon)."]}}